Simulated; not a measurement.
{"formula": "SmBS3", "space_group": "Pna2_1", "property": "surface energy and band edges", "of": {"face": "(1 1 0)", "termination": "B, with 2 S at 0.74 Å beneath it as cut"}, "method": {"name": "r²SCAN on a slab, with HSE06 for the band edges that are marked so", "program": "our DFT code", "known_error": "In our tests on ten faces, ionisation energies were on average 0.4 eV off in HSE06 and 0.8 in r²SCAN, and up to 1.1 and 1.7 too low (MgO), and seven faces' affinities 0.3 and 0.4 eV off on average, and up to 0.9 and 1.2; the surface energy is untested."}, "notes": ["The band edges are the crystal's own, and leave out the face's states in the gap.", "The cut isn't flat, but goes round some atoms.", "The cut breaks 11.8 Sm–S (2.86 to 3.47 Å) and 2.4 B–S (1.82 Å) bonds per nm², for the two new faces together.", "The band edges leave out the 4f levels of Sm, which may really lie in the gap and set the ionisation energy or the affinity.", "The slab is bare and stoichiometric. A learned potential (PET-OMat) chose its cut and starting positions, from which r²SCAN relaxed it, with its middle held. A reconstruction may have been missed.", "The remaining notes are on the crystal's structure and ground state.", "Sm is calculated as trivalent, with its 4f electrons held in the core, so their moment and levels are left out. Its PAW file is pslibrary's, regenerated with an added f projector that was set by agreement with VASP.", "Sm's empty 4f level may really lie below the conduction band, and narrow the gap.", "The gap in r²SCAN is usually too narrow, unless a real 4f level lies inside it."], "caution": "Some of these results are doubtful; see the notes after them.", "values": {"surface_energy_J_per_m2": 0.55, "ionisation_energy_eV": 6.57, "electron_affinity_eV": 3.86, "ionisation_energy_hse06_eV": 6.98, "electron_affinity_hse06_eV": 3.67, "gap_at_face_eV": 2.33, "filled_surface_states_above_valence_top_eV": 0.17, "empty_surface_states_below_conduction_bottom_eV": 0.2, "tensile_surface_stress_averaged_over_directions_N_per_m": 0.4, "outer_atoms_move_out_from_slab_middle_A": {"B": -0.04}}, "structure": {"cell": {"a": 7.389, "b": 6.078, "c": 8.854}, "sites": [["Sm", "4a", 0.1177, 0.0619, 0], ["B", "4a", 0.1435, 0.5998, 0.1697], ["S", "4a", 0.0043, 0.3867, 0.5082], ["S", "4a", 0.1741, 0.8318, 0.2976], ["S", "4a", 0.2061, 0.8655, 0.6988]], "relaxed_in": "r²SCAN", "starting_structure": "a measured one from the Crystallography Open Database", "slab": {"atoms": 100, "thickness_A": 23.5, "surface_cell": {"a": 8.85, "b": 9.57, "gamma": 90.0}}}, "ground_state": {"method": "r²SCAN", "program": "our DFT code", "energy_above_hull_meV_per_atom": 0, "magnetic_order_without_4f_moments": "none"}, "notes_on_the_results": {"notes": ["Relaxing moves S atoms by up to 1.7 Å, so the values are of a face that has rearranged, and may no longer end as it was cut."]}, "run_times": {"this_property": ["The learned potential PET-OMat, first guess at the structure, which DFT may not use (20 atoms): 11 s on 4 vCPUs (AMD EPYC).", "The learned potential PET-OMat, screening and relaxations of candidate slabs, 3 runs (at most 128 atoms): from 1.7 min (1 face) to 11 min (13 faces) on 16 vCPUs (AMD EPYC), summing to 15 min.", "Our DFT code, r²SCAN relaxation in a fixed cell, 6 runs (cell with vacuum): from 23 s (40 atoms, 6 k-points, 5 steps) to 62 s (100 atoms, 4 k-points, 7 steps) on 16 vCPUs (AMD EPYC), summing to 3.5 min.", "Our DFT code, r²SCAN single point, 7 runs (cell with vacuum): from 17 s (60 atoms, 4 k-points) to 49 s (100 atoms, 9 k-points) on 16 vCPUs (AMD EPYC), summing to 3.0 min.", "Our DFT code, r²SCAN single point, 5 runs: from 14 s (20 atoms, 36 k-points) to 27 s (40 atoms, 4 k-points, cell with vacuum) on 4 vCPUs (AMD EPYC), summing to 1.8 min.", "Our DFT code, r²SCAN single point with band energies, 3 runs (cell with vacuum): from 33 s (60 atoms, 12 k-points, bands at 16 k-points) to 1.7 min (100 atoms, 9 k-points, bands at 14 k-points) on 16 vCPUs (AMD EPYC), summing to 3.3 min.", "Our DFT code, r²SCAN single point with band energies, 2 runs (20 atoms, bands at 1 k-point): 15 s (24 k-points) and 18 s (36 k-points) on 4 vCPUs (AMD EPYC).", "Our DFT code, HSE06 single point with band energies (20 atoms, 36 k-points, bands at 2 k-points): 3.2 min on 16 vCPUs (AMD EPYC).", "Our DFT code, HSE06 single point, 3 runs (4 k-points, cell with vacuum): from 5.6 min (40 atoms) to 33 min (60 atoms) on 16 vCPUs (AMD EPYC), summing to 46 min.", "Together these used 20 vCPU-hours.", "These runs were for 3 cuts of its faces together."]}}